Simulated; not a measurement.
{"material": "amorphous Ge₁₉Sb₁₉Te₆₂", "family": "selector and phase-change alloys", "design": {"base": "Te", "second": "Ge", "second_percent": 19, "third": "Sb", "third_percent": 19, "fourth": null, "fourth_percent": 0}, "nominal_atomic_percent": {"Ge": 19.0, "Sb": 19.0, "Te": 62.0}, "method": "One cell of this glass, which learned potentials quenched from the melt and DFT then relaxed. One cell's values scatter about the glass's. The melts were cooled under a load, which was chosen to bring six trial glasses near their measured densities. So fast a quench leaves more disorder than a real glass has, and the composition may really crystallise or unmix. VASP then calculated the cells in r²SCAN+rVV10 at one k-point, without spin. A cell counts as relaxed if no force is over 0.15 eV/Å. A learned potential proposes how the ions follow a strain or a field, and directions in which it slides are pinned. That can leave one cell's modulus a fifth too high. The moduli are Voigt's averages, an upper bound. Neighbours are counted within 0.4 Å of the sum of their covalent radii but not across four-membered rings, and their means are over the atoms. The mean bond length averages each kind of bond's median. The formation energy is from the elements' crystals and molecules, whose runs had their own cutoff and k-meshes, with no correction. The electrons' responses are plain r²SCAN's. The spectrum is of independent electrons on a finer mesh, with the empty bands raised by HSE06's shift. Tauc's line is fitted where α is 100,000 to 400,000 per cm. The index is at 1550 nm, from that spectrum alone. The index leaves out the defects' absorption, below the Tauc gap or under 0.25 eV in r²SCAN. A nearly gapless cell's index can be a fifth from the others'.", "check_against_measurements": {"summary": "Against measurements on chalcogenide films and glasses, this method's mean error, and its root-mean-square error in a change, were: density 3% low and 4% (32 cases, and 1 with no value); Young's modulus 14% low and 20% (32 cases); index 7% high and 11% (18 cases); dielectric constant κ 4% high and 24% (8 cases, and 2 with no value); Tauc gap 22% low and 29% (27 cases). Over amorphous materials of all sorts, they were 1% high and 2% for 50 bond lengths, and 1% high and 13% for 53 coordination numbers. Between like materials the Tauc gap did no better than predicting no change. There were too few cases to judge dielectric constant κ. No formation energy or thermal conductivity was compared.", "properties": {"density": {"bar": "met", "least_change_taken_as_resolved": "10%"}, "Young's modulus": {"bar": "missed, with an error in a change of 20%, against a bar of 13% and 44% for predicting no change", "least_change_taken_as_resolved": "22%"}, "refractive index": {"bar": "missed, with an error in a change of 11%, against a bar of 3.5% and 22% for predicting no change", "least_change_taken_as_resolved": "13%"}, "mean bond length": {"bar": "missed, with an error in a change of 2.7% among films, against a bar of 2% and 22% for predicting no change", "least_change_taken_as_resolved": "4%"}, "mean coordination number": {"bar": "missed, with an error in a change of 13% (15% among films), against a bar of 10% and 69% for predicting no change", "least_change_taken_as_resolved": "17%"}}, "failed": {"Tauc gap, between like materials": "an error in a change of 29%, against a bar of 9% and 24% for predicting no change"}}, "atoms_in_the_cell": {"Ge": 19, "Sb": 18, "Te": 61}, "density_g_per_cm3": 5.576, "mean_coordination": 2.755, "mean_bond_length_angstrom": 2.773, "formation_energy_ev_per_atom": 0.025, "refractive_index": 4.529, "tauc_gap_ev": 0.74, "hse06_gap_between_levels_at_gamma_ev": 0.797, "failures": ["It gave no response to a field. Its Born charges missed their sum rule by over 0.1 e an atom, as a stalled run's can, and it is left out.", "It gave no elastic constants. They came out unstable, which this method's noise can cause."], "structure_from_the_learned_potential": {"cubic_cell_side_angstrom": 14.837, "positions_angstrom": {"Ge": [[11.454, 5.757, 3.698], [14.228, 8.293, 2.43], [0.3, 12.441, 13.402], [8.647, 1.017, 10.085], [7.072, 6.693, 1.112], [11.53, 11.65, 13.806], [7.184, 8.823, 8.975], [8.944, 14.084, 11.921], [2.663, 0.642, 6.424], [8.019, 5.344, 4.22], [1.344, 2.869, 6.855], [12.65, 1.27, 5.265], [1.918, 6.85, 5.025], [5.121, 3.847, 0.478], [11.136, 4.658, 6.003], [12.564, 0.304, 12.57], [14.358, 14.367, 5.327], [4.274, 6.711, 10.756], [10.096, 9.372, 1.783]], "Sb": [[1.392, 4.647, 14.095], [8.494, 7.786, 5.404], [7.835, 10.862, 1.848], [5.754, 2.182, 7.887], [6.182, 5.869, 12.445], [0.104, 2.768, 2.877], [0.94, 10.122, 6.112], [3.043, 0.712, 13.891], [4.388, 10.706, 4.621], [6.014, 11.991, 13.181], [0.842, 6.968, 9.182], [8.504, 5.074, 8.805], [5.179, 12.765, 8.454], [6.937, 0.379, 0.659], [10.541, 13.61, 2.683], [10.601, 3.877, 11.645], [12.187, 12.917, 7.683], [6.683, 13.983, 4.689]], "Te": [[0.184, 2.198, 0.098], [13.534, 5.595, 2.145], [5.562, 14.727, 12.619], [1.319, 0.091, 3.59], [0.134, 14.501, 7.809], [2.14, 7.743, 2.478], [14.392, 7.448, 5.871], [0.771, 13.438, 11.026], [3.693, 0.687, 9.067], [5.669, 5.117, 3.126], [13.547, 3.367, 6.606], [9.876, 7.58, 14.735], [11.427, 13.3, 11.104], [14.683, 1.26, 11.381], [5.311, 7.818, 14.235], [10.835, 2.29, 9.306], [13.04, 6.662, 10.197], [9.006, 11.783, 4.257], [3.564, 3.351, 12.755], [9.846, 11.079, 7.794], [3.302, 8.44, 6.526], [13.104, 12.101, 5.082], [7.469, 14.675, 7.909], [13.811, 10.185, 12.816], [5.159, 12.789, 2.626], [3.952, 5.111, 8.656], [8.658, 3.501, 5.955], [14.03, 7.978, 14.539], [9.581, 4.866, 2.186], [3.549, 10.812, 12.446], [10.873, 9.922, 10.125], [6.516, 10.848, 6.669], [1.49, 10.62, 3.317], [2.473, 4.858, 1.842], [7.568, 11.919, 10.812], [2.84, 4.42, 5.283], [13.338, 4.526, 11.964], [8.327, 7.102, 11.01], [0.753, 9.956, 9.456], [10.751, 1.87, 13.602], [4.151, 1.495, 1.555], [13.475, 13.927, 14.757], [7.573, 2.922, 14.499], [1.451, 3.876, 9.333], [11.02, 8.381, 4.07], [9.396, 13.531, 0.069], [1.954, 7.067, 11.822], [13.081, 9.947, 8.33], [4.692, 9.177, 9.941], [2.47, 12.156, 14.79], [6.427, 6.6, 7.501], [4.968, 1.559, 5.034], [6.957, 2.962, 10.614], [8.379, 0.884, 3.195], [12.129, 10.972, 1.561], [10.536, 6.852, 7.401], [3.036, 12.506, 6.395], [9.429, 9.864, 13.208], [6.58, 8.599, 3.004], [12.161, 1.959, 2.841], [10.591, 0.212, 6.399]]}}, "structure_relaxed_by_dft": {"cubic_cell_side_angstrom": 15.009, "positions_angstrom": {"Ge": [[11.774, 5.983, 3.934], [14.397, 8.447, 2.279], [0.123, 12.356, 13.458], [8.681, 1.049, 10.157], [7.181, 6.797, 0.809], [11.481, 11.767, 14.014], [7.422, 8.716, 9.067], [8.975, 14.394, 12.098], [2.494, 1.15, 7.147], [8.366, 5.306, 4.274], [1.336, 3.347, 6.993], [12.99, 1.02, 5.182], [1.921, 7.088, 4.944], [5.71, 4.407, 0.93], [11.603, 5.245, 6.464], [12.654, 0.261, 12.751], [14.684, 14.255, 5.152], [4.345, 6.885, 10.841], [10.107, 9.515, 1.814]], "Sb": [[1.267, 4.77, 14.19], [8.42, 7.879, 5.267], [7.768, 10.927, 1.551], [5.79, 2.246, 7.87], [6.143, 5.935, 12.588], [0.294, 2.457, 2.884], [1.073, 10.299, 6.476], [3.066, 1.025, 14.173], [4.444, 10.779, 4.597], [5.889, 12.36, 13.273], [0.845, 7.057, 9.458], [8.683, 5.058, 9.0], [5.469, 12.791, 8.482], [6.832, 0.578, 0.694], [10.372, 13.857, 2.626], [10.799, 3.8, 11.947], [12.399, 13.145, 7.794], [6.652, 13.901, 4.629]], "Te": [[0.226, 2.198, 0.083], [13.932, 5.775, 2.456], [5.591, 0.144, 12.77], [1.343, 14.748, 3.257], [0.531, 14.494, 7.614], [2.199, 8.032, 2.393], [14.585, 7.755, 5.842], [0.52, 13.477, 11.102], [3.792, 0.953, 9.401], [6.006, 4.46, 3.711], [13.781, 3.181, 6.491], [9.882, 7.571, 0.027], [11.402, 13.618, 11.19], [14.795, 1.171, 11.564], [5.68, 8.2, 14.154], [10.983, 2.27, 9.562], [13.184, 6.531, 10.254], [8.815, 11.921, 4.094], [3.391, 3.439, 12.761], [10.007, 11.592, 8.041], [3.427, 8.517, 6.536], [13.425, 11.953, 5.356], [7.533, 14.907, 7.88], [13.636, 10.148, 12.991], [5.124, 12.937, 2.496], [4.067, 5.225, 8.766], [9.391, 3.694, 6.088], [14.036, 7.877, 14.661], [10.013, 4.978, 2.284], [3.587, 10.985, 12.374], [11.033, 10.163, 10.18], [6.832, 10.961, 6.864], [1.717, 10.811, 3.545], [2.706, 5.259, 1.525], [7.651, 12.208, 11.049], [2.761, 4.602, 5.186], [13.562, 4.268, 12.091], [8.38, 7.054, 11.202], [0.336, 10.16, 9.478], [10.892, 1.787, 13.917], [4.273, 1.905, 1.582], [13.603, 13.957, 14.859], [7.852, 3.058, 14.859], [1.429, 4.102, 9.522], [11.004, 8.577, 4.141], [9.179, 13.535, 0.113], [2.059, 7.274, 12.055], [12.93, 9.042, 8.477], [4.907, 9.241, 9.868], [2.293, 11.784, 14.764], [6.56, 6.457, 7.614], [4.392, 1.286, 5.355], [7.041, 3.077, 10.618], [8.222, 0.94, 3.324], [12.11, 11.168, 1.595], [10.262, 7.344, 7.573], [3.318, 12.602, 6.458], [9.344, 9.902, 13.535], [6.61, 8.517, 2.838], [12.529, 1.813, 2.776], [10.882, 0.068, 6.359]]}}, "run_times": ["melt and quench on a learned NEP in LAMMPS, and an anneal on PET-MAD-S 1.6, 6 runs (98 to 102 atoms): 1,112 to 1,625 s each on 4 vCPUs (AMD EPYC).", "r²SCAN+rVV10 relaxation in VASP, 5 runs (98 to 102 atoms): 821 to 1,965 s each on 16 vCPUs (AMD EPYC, Intel Xeon).", "r²SCAN response to a field in VASP (98 atoms): 2,132 s on 16 vCPUs (Intel Xeon).", "r²SCAN+rVV10 elastic constants in VASP, with no result: 1,408 s on 16 vCPUs (AMD EPYC).", "HSE06 levels in VASP, 3 runs (98 to 102 atoms): 178 to 325 s each on 16 vCPUs (AMD EPYC, Intel Xeon).", "r²SCAN optical spectrum in VASP, 3 runs (98 to 102 atoms): 722 to 875 s each on 16 vCPUs (AMD EPYC).", "r²SCAN response to a field in VASP, with no result, 2 runs: 112 to 131 s each on 16 vCPUs (AMD EPYC).", "r²SCAN+rVV10 elastic constants in VASP, 4 runs (98 to 102 atoms): 1,004 to 1,700 s each on 16 vCPUs (AMD EPYC, Intel Xeon)."]}